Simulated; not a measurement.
{"material": "α-In₂Se₃-type Al₂Se₃ (fourfold side up) on α-In₂Se₃-type Al₂Se₃ (fourfold side down), parallel", "series": ["One layer on α-In₂Se₃-type Al₂Se₃ (fourfold side down), parallel, on a common lattice: the upper layer changes", "α-In₂Se₃-type Al₂Se₃ (fourfold side up) on one layer, parallel, on a common lattice: the lower layer changes", "Bilayers of one compound, of α-In₂Se₃'s type, with a centre of inversion: the compound changes"], "method": "Plane-wave PAW DFT in VASP, with static nuclei and a dipole correction, for a free-standing stack. It's relaxed in r²SCAN+rVV10 at 380 eV and 12×12 k-points, and again in each of rev-vdW-DF2, optB86b-vdW and LDA, on that method's own lattice. The lattice is the lone layer's. HSE06-D3(BJ) gives single points on the r²SCAN+rVV10 structures, at 350 eV and 9×9 k-points. Levels are generalised Kohn–Sham ones, on the mesh and the lines of symmetry, or for HSE06 on its mesh and at the main method's edges and valleys. Spin–orbit coupling is left out unless it's named, and starts with spin were tried in r²SCAN+rVV10. Each layer's type of structure is assumed, and it may never have been made in that form. The whole upper layer is shifted along the cell's long diagonal, and at each shift only its mean place in the plane is held. Each stacking keeps its symmetry, which in the hollows is threefold. Barriers and stresses are read from a Fourier series through those energies and slopes. Real bilayers switch by moving their walls, so the barrier gives no coercive field. The FFT grids are set by hand, so that compared runs share them, and VASP warns wherever one is under its accurate size.", "definitions": "In the eclipsed stacking the facing anions lie over each other, and the hollow ones are a third and two thirds of the cell's long diagonal from it. A stacking's letters are its planes' sites from the bottom, with capitals for the anions and a space between layers. Two layers are parallel if the sites run the same way from the first plane of each to its second. The binding energy is against the layers alone on the same lattice, per area of one interface, and a spacing is between the facing planes of atoms.", "known_errors": ["Against measurements, r²SCAN+rVV10's mean absolute error, as a share of their mean, is 16% for the steps of BN's and four dichalcogenides' parallel stacks of 2 to 6 layers (chiefly Wang et al., arXiv:2108.07659, and Cao et al., arXiv:2407.20303; 14 values, mostly too low; 18% in changes between like cases, with 13 of 16 the right way; mark met); 2.8% for a BN bilayer's steps up to 1.7 GPa (arXiv:2609.30491; 5 values, mostly too high; 13% in changes between like cases, with 10 of 10 the right way; mark met); 6% for the splittings at K between the layers of WSe₂ (2 values; 36% in changes between like cases, with 1 of 1 the right way; mark met); 7% for bilayers' shear modes (10 values, mostly too low; 29% in changes between like cases, with 4 of 4 the right way; mark met); 6% for their breathing modes (7 values, mostly too low; 48% in changes between like cases, with 5 of 5 the right way; mark met); 51% for a shear wall's width in WS₂ (Weston et al., arXiv:1911.12664, who don't define it; 1 value, too high; mark missed); 0.3% for hexagonal layers' lattice constants, against their bulk crystals' (11 values, mostly too high; 2.2% in changes between like cases, with 53 of 53 the right way; mark met); 1.6% for the distances between layers' middles, against their bulk crystals' (13 values, mostly too high; 3.4% in changes between like cases, with 67 of 67 the right way; mark met). The marks are our own, and were set beforehand.", "Barriers and binding energies weren't checked against measurements. In an early sample of these bilayers, the bridge's energy differs from the RPA's by 6% (40 cases, and 30% at worst) in r²SCAN+rVV10, and by 77% (40 cases, mostly above, and 124% at worst) in HSE06-D3(BJ). Neither the RPA nor HSE06-D3(BJ) has its own spacings, on which that energy depends steeply.", "The LDA has no long-range dispersion. Its binding energies in an early sample of bilayers differ from r²SCAN+rVV10's by 34% (144 cases, mostly below, and 50% at worst).", "In an early sample, Quantum ESPRESSO differs from VASP by 7% (47 cases, mostly below, and at worst −9.9 against +1.9 mV) in the step, and 11% (56 cases, mostly below, and 18% at worst) in the bridge's energy. Each such percentage is the sum of the differences' sizes over the sum of the values'. A later case can differ by more than the sample's worst.", "A Janus layer's own step differs between the codes through Quantum ESPRESSO's potentials, which were made for PBE. In one MoSSe layer its step is 11% under VASP's with PseudoDojo's and 5% over with SG15's, while harder potentials move VASP's by under 2%.", "Band edges and gaps weren't checked against measurements. These methods' gaps, HSE06's included, are usually under a free layer's quasiparticle gap.", "Sliding needn't be the easiest way out of a hollow, since a layer of this type can also change into its β form. "], "layers_from_the_bottom": [{"layer": "α-In₂Se₃-type Al₂Se₃ (fourfold side down)", "structure": "of α-In₂Se₃'s type", "r²SCAN+rVV10": {"own_lattice_constant_A": 3.748, "strain_percent": 0.0, "size_of_its_own_step_V": 1.949}}, {"layer": "α-In₂Se₃-type Al₂Se₃ (fourfold side up)", "structure": "of α-In₂Se₃'s type", "r²SCAN+rVV10": {"own_lattice_constant_A": 3.748, "strain_percent": 0.0, "size_of_its_own_step_V": 1.949}}], "symmetry": "The pair has a centre of inversion at every shift, so no stacking has a dipole, and it isn't a sliding ferroelectric.", "lattice_constant_A": {"r²SCAN+rVV10": 3.748, "rev-vdW-DF2": 3.765, "optB86b-vdW": 3.761, "LDA": 3.711}, "binding_energy_in_the_lower_hollow_meV_per_A2": {"r²SCAN+rVV10": 15.81, "LDA": 9.18}, "stackings": {"first hollow": {"sites": "AbBcA BcAaB", "spacing_A": {"r²SCAN+rVV10": 3.3, "rev-vdW-DF2": 3.179, "optB86b-vdW": 3.191, "LDA": 3.09}, "upward_force_left_on_the_upper_layer_eV_per_A_per_cell": {"HSE06-D3(BJ)": -0.098}, "shear_mode_of_rigid_layers_per_cm": {"r²SCAN+rVV10": 13.8, "optB86b-vdW": 14.9, "LDA": 15.1}, "breathing_mode_of_rigid_layers_per_cm": {"r²SCAN+rVV10": 25.3, "rev-vdW-DF2": 26.4, "optB86b-vdW": 26.2, "LDA": 25.6}, "gap_eV": {"r²SCAN+rVV10": 1.946, "rev-vdW-DF2": 1.578, "rev-vdW-DF2 with spin–orbit coupling": 1.531, "optB86b-vdW": 1.585, "LDA": 1.408, "HSE06": 2.316}, "valence_and_conduction_edges_against_the_vacuum_above_eV": {"r²SCAN+rVV10": [-4.887, -2.941], "rev-vdW-DF2": [-4.863, -3.286], "rev-vdW-DF2 with spin–orbit coupling": [-4.818, -3.287], "optB86b-vdW": [-4.812, -3.227], "LDA": [-4.782, -3.374], "HSE06": [-5.134, -2.817]}, "their_places": {"r²SCAN+rVV10": ["0.24 of the way from Γ to M, with 50% and 50% on the layers from the bottom", "M, with 50% and 50% on the layers from the bottom"], "rev-vdW-DF2 with spin–orbit coupling": ["Γ, with 50% and 50% on the layers from the bottom", "M, with 50% and 50% on the layers from the bottom"], "HSE06": ["0.24 of the way from Γ to M, with 50% and 50% on the layers from the bottom", "M, with 50% and 50% on the layers from the bottom"]}}, "second hollow": {"sites": "AbBcA CaBbC", "energy_over_the_first_hollow_meV_per_cell": {"r²SCAN+rVV10": 6.06, "LDA": 9.87, "HSE06-D3(BJ)": 8.98}, "spacing_A": {"r²SCAN+rVV10": 3.333, "rev-vdW-DF2": 3.268, "optB86b-vdW": 3.274, "LDA": 3.182}, "upward_force_left_on_the_upper_layer_eV_per_A_per_cell": {"HSE06-D3(BJ)": -0.086}, "shear_mode_of_rigid_layers_per_cm": {"r²SCAN+rVV10": 12.7, "optB86b-vdW": 12.4, "LDA": 12.2}, "breathing_mode_of_rigid_layers_per_cm": {"r²SCAN+rVV10": 26.6, "rev-vdW-DF2": 26.4, "optB86b-vdW": 26.3, "LDA": 25.4}, "gap_eV": {"r²SCAN+rVV10": 1.929, "rev-vdW-DF2": 1.545, "rev-vdW-DF2 with spin–orbit coupling": 1.486, "optB86b-vdW": 1.557, "LDA": 1.39, "HSE06": 2.3}, "valence_and_conduction_edges_against_the_vacuum_above_eV": {"r²SCAN+rVV10": [-4.882, -2.954], "rev-vdW-DF2": [-4.854, -3.309], "rev-vdW-DF2 with spin–orbit coupling": [-4.797, -3.31], "optB86b-vdW": [-4.803, -3.246], "LDA": [-4.773, -3.383], "HSE06": [-5.129, -2.829]}, "their_places": {"r²SCAN+rVV10": ["0.24 of the way from Γ to M, with 50% and 50% on the layers from the bottom", "M, with 50% and 50% on the layers from the bottom"], "rev-vdW-DF2 with spin–orbit coupling": ["Γ, with 50% and 50% on the layers from the bottom", "M, with 50% and 50% on the layers from the bottom"], "HSE06": ["0.24 of the way from Γ to M, with 50% and 50% on the layers from the bottom", "M, with 50% and 50% on the layers from the bottom"]}}, "bridge": {"sites": "midway between the hollows", "energy_over_the_first_hollow_meV_per_cell": {"r²SCAN+rVV10": 16.64, "LDA": 18.79, "HSE06-D3(BJ)": 28.83}, "spacing_A": {"r²SCAN+rVV10": 3.446, "LDA": 3.266}, "upward_force_left_on_the_upper_layer_eV_per_A_per_cell": {"HSE06-D3(BJ)": -0.093}}, "eclipsed": {"sites": "AbBcA AbCcA", "energy_over_the_first_hollow_meV_per_cell": {"r²SCAN+rVV10": 70.79, "LDA": 62.02, "HSE06-D3(BJ)": 112.57}, "spacing_A": {"r²SCAN+rVV10": 3.936, "rev-vdW-DF2": 3.859, "optB86b-vdW": 3.857, "LDA": 3.831}, "upward_force_left_on_the_upper_layer_eV_per_A_per_cell": {"HSE06-D3(BJ)": -0.073}}}, "sliding_between_the_hollows": {"methods_agree_on_the_lower_hollow": "yes", "barrier_from_the_lower_hollow_meV_per_cell": {"r²SCAN+rVV10": 16.76, "LDA": 19.24}, "barrier_from_the_lower_hollow_meV_per_A2": {"r²SCAN+rVV10": 1.378, "LDA": 1.613}, "barrier_from_the_higher_hollow_meV_per_cell": {"r²SCAN+rVV10": 10.7, "LDA": 9.37}, "largest_shear_stress_out_of_the_lower_hollow_MPa": {"r²SCAN+rVV10": 306.0, "LDA": 340.0}}, "r²SCAN+rVV10_along_the_long_diagonal": {"shift_from_the_eclipsed_stacking_A": [0.0, 1.082, 2.164, 2.705, 3.246, 3.787, 4.328, 5.41], "energy_meV_per_cell": [70.79, 42.78, 0.0, 9.03, 16.64, 12.51, 6.06, 44.16], "spacing_A": [3.936, 3.625, 3.3, 3.401, 3.446, 3.431, 3.333, 3.637]}, "r²SCAN+rVV10_structure_in_the_first_hollow": {"cell_A": [[3.2459, -1.874, 0.0], [3.2459, 1.874, 0.0], [0.0, 0.0, 30.0]], "fractional_positions": {"Se": "0.0000 0.0000 0.2381; 0.3333 0.3333 0.3519; 0.0000 0.0000 0.4450; 0.3333 0.3333 0.5550; 0.0000 0.0000 0.6481; 0.3333 0.3333 0.7619", "Al": "0.3333 0.3333 0.2752; 0.6667 0.6667 0.4048; 0.6667 0.6667 0.5952; 0.0000 0.0000 0.7248"}}, "run_times": ["r²SCAN+rVV10 relaxation in VASP, 3 runs (5 atoms): 71 to 246 s each on 8 vCPUs (AMD EPYC, Intel Xeon).", "r²SCAN+rVV10 relaxation in VASP, 8 runs (10 atoms): 255 to 799 s each on 16 vCPUs (AMD EPYC, Intel Xeon).", "r²SCAN+rVV10 single point and bands in VASP, 2 runs (10 atoms): 118 to 195 s each on 16 vCPUs (AMD EPYC).", "r²SCAN+rVV10 single points in VASP, 2 runs (10 atoms): 447 to 497 s each on 16 vCPUs (AMD EPYC, Intel Xeon).", "rev-vdW-DF2 relaxation in VASP, 5 runs (5 to 10 atoms): 55 to 206 s each on 8 vCPUs (AMD EPYC, Intel Xeon).", "rev-vdW-DF2 relaxation in VASP, 5 runs (10 atoms): 219 to 436 s each on 16 vCPUs (AMD EPYC, Intel Xeon).", "rev-vdW-DF2 single point and bands in VASP, 2 runs (10 atoms): 65 to 82 s each on 16 vCPUs (AMD EPYC).", "rev-vdW-DF2 single point and bands with spin–orbit coupling in VASP, 2 runs (10 atoms): 201 to 219 s each on 32 vCPUs (AMD EPYC).", "rev-vdW-DF2 single points in VASP, 2 runs (10 atoms): 321 to 358 s each on 8 vCPUs (AMD EPYC, Intel Xeon).", "optB86b-vdW relaxation in VASP, 5 runs (5 to 10 atoms): 52 to 272 s each on 8 vCPUs (AMD EPYC, Intel Xeon).", "optB86b-vdW relaxation in VASP, 5 runs (10 atoms): 226 to 414 s each on 16 vCPUs (AMD EPYC).", "optB86b-vdW single point and bands in VASP, 2 runs (10 atoms): 76 to 92 s each on 16 vCPUs (AMD EPYC).", "optB86b-vdW single points in VASP, 2 runs (10 atoms): 301 to 361 s each on 8 vCPUs (AMD EPYC, Intel Xeon).", "LDA relaxation in VASP, 5 runs (5 to 10 atoms): 27 to 127 s each on 8 vCPUs (AMD EPYC, Intel Xeon).", "LDA relaxation in VASP, 5 runs (10 atoms): 204 to 355 s each on 16 vCPUs (AMD EPYC).", "LDA single point and bands in VASP, 2 runs (10 atoms): 57 to 71 s each on 16 vCPUs (AMD EPYC, Intel Xeon).", "LDA single points in VASP, 2 runs (10 atoms): 260 to 282 s each on 8 vCPUs (AMD EPYC).", "HSE06-D3(BJ) single point in VASP, 4 runs (10 atoms): 709 to 1,519 s each on 32 vCPUs (AMD EPYC).", "r²SCAN+rVV10 single points with spin in VASP, 2 runs (10 atoms): 437 to 554 s each on 16 vCPUs (AMD EPYC).", "r²SCAN+rVV10 single points of the layers, together and alone, in VASP, 2 runs (10 atoms): 209 to 235 s each on 16 vCPUs (AMD EPYC).", "r²SCAN+rVV10 relaxation in VASP (10 atoms): 424 s on 32 vCPUs (AMD EPYC)."]}